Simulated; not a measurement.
{"step": "SiH4* + I* → SiH3* + HI*", "covered_by": "I*, 7 in the cell, or 6.2 a nm²", "face": "Mo(110)", "about": "Part of a network of reactions for the thermal atomic layer deposition of Mo on itself. The slab was cut from the crystal at rev-vdW-DF2's lattice (a = 3.149 Å), and is 6.7 Å thick, with its lowest 50% of atoms held. In rev-vdW-DF2's tests of this slab with Cl, CO and an adatom, a finer k-mesh than the energies' moved an energy of adsorption by up to 0.03 eV (1.5%), a wider cell (where the site was the same) by 0.02 eV (0.8%), and more held layers by 0.02 eV (0.9%), where the percentages are of those energies' mean size. ", "method": "Plane-wave PAW DFT in our DFT code. rev-vdW-DF2 made the structures and vibrations, from starts that learned potentials proposed, and r²SCAN+rVV10, optB88-vdW and RPBE are single points on those structures. optB88-vdW is close kin to rev-vdW-DF2, so their agreement shows little. RPBE has no dispersion, so it binds large fragments too weakly, to the slab and to each other. A star marks what is adsorbed. Energies are electronic, with no zero-point energy unless they say so. PET-MAD ran with D3 dispersion. The slab is Mo64, with its lowest 32 atoms held, in a cell of 1.12 nm² by 27.5 Å, with a dipole correction. Its k-mesh is 2×2 shifted for structures and 3×3 for energies, which are extrapolated from a Gaussian smearing of 0.2 eV. Each energy had a search for lower electronic states. rev-vdW-DF2's also tested for a magnet, and the other methods have spin only where it found one. In a bond or a structure the slab's atoms are marked (s) and the layer's (l), and z is from the slab's highest atom under the layer alone. Atoms count as bonded within 1.22 times the sum of their covalent radii plus 0.1 Å, and hollows of different stacking aren't told apart. Wavenumbers are with the slab held still, so by the reduced mass the stretch of a bond to one of its atoms is too low, by up to about half where that atom is much the lighter. The layer is held still too, so the stretch of a heavy atom's bond to one of its light atoms can be several times too low. The layer's copies are spectators, and whatever the equation names is added to them. Every structure has that same count, which stay whole on the slab but are arranged anew, and its energy is taken against the layer alone, as its own search arranged it, which needn't be the lowest way. What is added can squeeze the spectators into the rest of a small cell, which can cost more than on a wide face at this coverage. Only a metal atom that is added, bare or in a complex, may bond to spectators, and not if one of its ligands is their like. Any other bond to one counts as another species, and so as another step. Whether such a layer would form, or last at a process's temperature, isn't tested here. Each reactant and product is at its lowest found, in a cell of its own with the whole layer. But SiH4* was sought by landing the free molecule, so a lower form may lie behind a barrier. A path may pass through such a form, and the values still count from the given one.", "the_layer_alone_in_rev-vdW-DF2": {"copies_by_their_bonds": {"I to 3 Mo": 6, "I to 4 Mo": 1}}, "search": "The learned potential PET-MAD began 36 scans and 80 guesses with the bonds half made, and refined the lowest.", "known_errors": ["Against 15 barriers of small molecules on Ru, Rh, Ir and NiAl, derived from measurements (three are those of functionals that match molecular beams, one of them RPBE), the mean absolute error was 0.41 eV (46% of the mean size) in rev-vdW-DF2, 0.50 (55%) in r²SCAN+rVV10, 0.35 (39%) in optB88-vdW and 0.16 (18%) in RPBE. On average rev-vdW-DF2 put the 7 from the gas 0.56 eV (77%) too low, the 5 splittings on the surface 0.29 eV (31%) too low and the 3 recombinations 0.28 eV (22%) too high. In rev-vdW-DF2, 29 differences between them of over 0.2 eV (0.87 on average) were 58% off, and 86% had the right sign. So rev-vdW-DF2 missed our pass mark (0.2 eV and 25%, with differences under 50% off and 85% right in sign). RPBE met it. Trends between faces are barely tested. No measured case had a halogen, a precursor or a large ligand, or was on Mo or a silicide.", "That check is of clean faces. Among spectators only two values were checked, water's binding among O on Ru and CO's barrier to burning among O on Rh (with 0.44 of a layer, against the measured 0.5), and the mean absolute error was 0.18 eV (20% of the mean size) in rev-vdW-DF2, 0.33 (37%) in r²SCAN+rVV10, 0.18 (21%) in optB88-vdW and 0.27 (30%) in RPBE. These are too few for a pass.", "A lower arrangement may exist. A fragment that is no step's reactant has seldom had such a start.", "Of 161 random states and tops on covered faces, a search twice as long from another seed found one lower by over 0.1 eV for 29 (18%), by 1.12 eV at most, and only a higher one for 25. It found one for 1 of the 2 that had none.", "In 14 random cases with no spin in the narrower cells, VASP's r²SCAN+rVV10 gave the saddles' heights over their two ends within 0.008 eV of this program's on average (1.0% of their mean size), and 0.04 eV at worst."], "outcome": "Its barrier is unknown, which doesn't show that the step is slow. At the top that was found, a spectator had reacted or been pushed off, or an atom of the slab had left its site. That may mean that the layer leaves it no room or reacts with it, or only that the search failed.", "reaction_energy_eV": {"covered": {"rev-vdW-DF2": 1.08, "r²SCAN+rVV10": 1.24, "optB88-vdW": 1.04, "RPBE": 1.11, "range": "0.20 eV, 18% of their mean size (0.20 eV without RPBE)", "signs": "agree"}, "clean": {"rev-vdW-DF2": 2.08, "r²SCAN+rVV10": 2.27, "optB88-vdW": 2.07, "RPBE": 2.01}}, "doubts": ["Some of these results are doubtful; see the notes after them."], "notes_on_the_results": {"doubts": ["On PET-MAD 30 of 56 starts of SiH4* broke up, so it may split where it reaches the slab, as most of those starts put it in a ready hole in the layer. Its state is only the lowest that stayed whole.", "In rev-vdW-DF2 1 of 2 starts of SiH4* on the clean face didn't stay as they were. The lowest of those became SiH3* + H*, 0.32 eV below the given state, which may be short-lived.", "On PET-MAD 29 of 32 starts of SiH4* on the clean face broke up, so it may split as it lands. Its state is only the lowest that stayed whole.", "In rev-vdW-DF2 1 of 5 starts of HI* on the clean face didn't stay as they were. The lowest of those became H* + I*, 2.49 eV below the given state, which may be short-lived.", "In rev-vdW-DF2 1 of 2 starts of SiH3* didn't stay as they were. The lowest of those became SiH2* + H*, 0.39 eV below the given state, which may be short-lived."]}, "run_times": ["a search for a fragment's layers with the learned potential PET-MAD (74 atoms): 528 s on 16 vCPUs (AMD EPYC).", "anneals by molecular dynamics, and relaxations with a learned potential, and not DFT (71 atoms): 73 s on one shared H100.", "relaxations with a learned potential, and not DFT (71 atoms): 1 s on one shared H100.", "rev-vdW-DF2 relaxation of a slab in our DFT code, 4 runs (71 atoms): 49 to 97 s each on 16 vCPUs (AMD EPYC).", "rev-vdW-DF2 single point on a slab in our DFT code, with a search for lower electronic states, 4 runs (71 to 77 atoms): 37 to 790 s each on 16 vCPUs (AMD EPYC, Intel Xeon).", "a search for a fragment's poses with the learned potential PET-MAD (69 atoms): 153 s on 16 vCPUs (AMD EPYC).", "a search for a step's saddles with the learned potential PET-MAD, 2 runs (70 to 77 atoms): 522 to 685 s each on 16 vCPUs (AMD EPYC, Intel Xeon).", "a search for a fragment's poses among spectators with the learned potential PET-MAD (76 atoms): 516 s on 16 vCPUs (Intel Xeon).", "rev-vdW-DF2 search for a saddle and its ends in our DFT code, with the learned potential PET-MAD choosing the steps (77 atoms): 1,340 s on 16 vCPUs (AMD EPYC).", "r²SCAN+rVV10 single point on a slab in our DFT code, with a search for lower electronic states, 2 runs (71 to 77 atoms): 151 to 317 s each on 16 vCPUs (AMD EPYC, Intel Xeon).", "optB88-vdW single point on a slab in our DFT code, with a search for lower electronic states, 2 runs (71 to 77 atoms): 65 to 106 s each on 16 vCPUs (AMD EPYC, Intel Xeon).", "RPBE single point on a slab in our DFT code, with a search for lower electronic states, 2 runs (71 to 77 atoms): 45 to 75 s each on 16 vCPUs (AMD EPYC).", "rev-vdW-DF2 relaxation of a held top in our DFT code, with the learned potential PET-MAD choosing the steps (77 atoms): 316 s on 16 vCPUs (AMD EPYC).", "rev-vdW-DF2 force constants of an adsorbate by finite differences in our DFT code (77 atoms): 1,798 s on 16 vCPUs (Intel Xeon)."]}